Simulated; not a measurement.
{"formula": "CaCuF4", "space_group": "I4_1/a", "property": "band gap", "method": {"name": "HSE06, without phonons or spin–orbit coupling", "program": "dft", "known_error": "In our tests on 44 magnetic insulators of 3d metals, HSE06 missed the measured gap, mostly an edge of absorption, by 0.7 eV on average, and was usually too wide."}, "notes": ["Excitations within a partly filled d shell can absorb light far below this gap.", "Coordinates of k are in the reciprocal axes of the conventional cell.", "The remaining notes are on the crystal's structure and ground state.", "r²SCAN can choose the wrong magnetic order, or give one to a crystal that really has none."], "values": {"band_gap_eV": 5.29, "gap_type": "direct", "valence_top_at": "zone-boundary point k = (0, 0, 1)", "conduction_bottom_at": "zone-boundary point k = (0, 0, 1)", "least_direct_gap_eV": 5.29, "sizes_of_the_largest_moments_within_atomic_spheres_μB": {"Cu": 0.82}}, "structure": {"origin_choice": 2, "cell": {"a": 5.42, "c": 10.398}, "sites": [["Ca", "4a", 0, 0.25, 0.125], ["Cu", "4b", 0, 0.25, 0.625], ["F", "16f", 0.1504, 0.0428, 0.3148]], "relaxed_in": "r²SCAN", "starting_structure": "a calculated one from the Alexandria database"}, "ground_state": {"method": "r²SCAN", "program": "dft", "energy_above_hull_meV_per_atom": 77, "band_gap_eV": 2.03, "magnetic_order": "antiferromagnetic"}, "notes_on_the_results": {"notes": ["The remaining notes are on the crystal's structure and ground state.", "The crystal lies 77 meV per atom above another structure of this formula, a measured one (COD 1534090) in space group I4/mcm."]}, "run_times": {"this_property": ["HSE06 single point (12 atoms, 4×4×4 k-mesh, spin-polarised): 28 s on 16 vCPUs (AMD EPYC)."]}}